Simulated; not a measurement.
{"formula": "K3Cr2NpS6", "space_group": "C2/m", "property": "relaxed structure and formation energy", "method": {"name": "r²SCAN", "program": "dft", "known_error": "On compounds of Pa to Cm in our tests, with or without rVV10, it missed over 50 measured formation enthalpies by 0.07 to 0.08 eV per atom and 147 volumes by 2.2% on average."}, "notes": ["A learned potential took the relaxation's first steps, and DFT finished it. No distortion of lower symmetry was looked for, except any that an order of spins or orbitals brings, so the crystal may be unstable against one.", "In our tests the cohesive energies of 22 transition metals missed by 0.4 eV per atom on average, and a compound carries its elements' errors in proportion.", "In our tests the cohesive energies of Th to Cm missed by up to 1 eV per atom.", "A label such as K1 counts that element's sites, in the structure's order.", "The formation energy is relative to bcc K, antiferromagnetic bcc Cr, α-Np and orthorhombic S₈.", "A partly filled 5f shell has several states in r²SCAN, and a calculation can end in one that is up to 0.1 eV per atom above the lowest, with another gap and another ranking of the magnetic orders.", "The moments on neptunium are the spins alone, without the orbital moment, which opposes the spin and is usually as large or larger. The real moments on neptunium, and their order, may be quite different, or they may vanish.", "Neptunium has no stable isotope, so this crystal is radioactive.", "r²SCAN can choose the wrong magnetic order, or give one to a crystal that really has none."], "caution": "Some of these results are doubtful; see the notes after them.", "structure": {"cell": {"a": 6.562, "b": 11.363, "c": 7.62, "beta": 106.89}, "sites": [["K", "2a", 0, 0, 0], ["K", "4g", 0, 0.3403, 0], ["Cr", "4h", 0, 0.167, 0.5], ["Np", "2d", 0, 0.5, 0.5], ["S", "4i", 0.1998, 0, 0.688], ["S", "8j", 0.2455, 0.3182, 0.6899]], "relaxed_in": "r²SCAN", "before_relaxation": {"source": "a calculated one from the Alexandria database", "space_group": "C2/m", "cell": {"a": 6.55, "b": 11.339, "c": 7.631, "beta": 106.72}, "sites": [["K", "2a", 0, 0, 0], ["K", "4g", 0, 0.3374, 0], ["Cr", "4h", 0, 0.1668, 0.5], ["Np", "2d", 0, 0.5, 0.5], ["S", "4i", 0.2059, 0, 0.6865], ["S", "8j", 0.241, 0.3218, 0.6877]]}}, "values": {"formation_energy_eV_per_atom": -1.454, "cohesive_energy_eV_per_atom": 4.09, "band_gap_eV": 0.57, "gap_is_direct": false, "least_direct_gap_eV": 0.64, "density_g_per_cm3": 3.97, "volume_Å3_per_atom": 22.66, "magnetic_order": "ferromagnetic", "kind_of_order_is_decided_in_this_method": false, "net_moment_μB_per_formula_unit": 10.0, "dimensions_of_bonding": 3, "is_polar": false, "nearest_neighbours_Å": {"Cr–S": 2.51, "Np–S": 2.75, "K–S": 3.03}, "neighbours": {"K1": "6 S (2 at 3.03 and 4 at 3.22 Å)", "K2": "6 S (2 at 3.05, 2 at 3.18 and 2 at 3.23 Å)", "Cr": "6 S at 2.51 Å [CrS₆ octahedron, angles 82 to 93°]", "Np": "6 S (2 at 2.75 and 4 at 2.76 Å) [NpS₆ octahedron, angles 83 to 97°]", "S1": "2 Cr at 2.51 Å, 1 Np at 2.75 Å and 3 K (1 at 3.03 and 2 at 3.18 Å)", "S2": "2 Cr at 2.51 Å, 1 Np at 2.76 Å and 3 K (1 at 3.05, 1 at 3.22 and 1 at 3.23 Å)"}, "shortest_distances_of_other_pairs_Å": {"K–K": 3.63, "Cr–Np": 3.78, "Cr–Cr": 3.79}}, "notes_on_the_results": {"notes": ["Another state ties with parallel spins, which are shown by convention.", "Through its 6 S, Cr shares edges with 3 Cr and 3 Np. Through its 6 S, Np shares edges with 6 Cr. That count leaves out K.", "No energy above the hull was calculated in this method.", "The magnetic order is undecided, since the lowest states are too close to rank with confidence.", "The gap depends on the order: in r²SCAN and on the same k-points, another state, with opposed spins and no net moment, has a gap that is 0.05 eV wider.", "The band gap is indirect, from a point near k = (0, 0.25, 0) to a point near k = (0.46, 0.04, −0.52). Both edges of the gap belong to the majority spin. The least direct gap within one spin lies at a point near k = (0.39, 0.03, −0.54). r²SCAN puts the filled 5f levels of neptunium too high and the empty ones too low, so the real gap may be much wider than r²SCAN's. Here k is in the reciprocal axes of the conventional cell.", "The d and f electrons can settle in several states here, and a plain start needn't reach the lowest. So after a first relaxation and search of the magnetic orders, the DFT code searched for it, on coarse settings and with no symmetry imposed. The r²SCAN structure and order were then found again, starting from that search's orbitals. A lower state may still exist, as in a larger cell. Each search of the orbitals was also tried with a negligible U, of 10⁻⁶ eV, which can change where it ends. The crystal isn't compared with competing phases, since their orbitals weren't searched in that way. The ground state wasn't run with spin–orbit coupling."]}, "run_times": {"relaxation_and_ground_state": ["The learned potential PET-OMat, first guess at the structure, which DFT may not use (12 atoms): 6 s on 4 vCPUs (AMD EPYC).", "r²SCAN single point, 27 runs (spin-polarised): from 32 s (12 atoms, 48 k-points, light settings) to 37 min (48 atoms, 16 k-points, light settings) on 4 vCPUs (Intel Xeon), summing to 1.7 h.", "r²SCAN single point, 17 runs (spin-polarised): from 34 s (12 atoms, 180 k-points) to 8.1 min (24 atoms, 32 k-points, light settings) on 16 vCPUs, summing to 36 min.", "r²SCAN relaxation (12 atoms, 84 k-points, spin-polarised, 6 steps): 41 s on 16 vCPUs (AMD EPYC).", "r²SCAN relaxation (24 atoms, 80 k-points, spin-polarised, 5 steps): 18 min on 32 vCPUs (Intel Xeon).", "r²SCAN relaxation (12 atoms, 84 k-points, spin-polarised, 4 steps): 4.0 min on 4 vCPUs (Intel Xeon).", "r²SCAN search for the lowest filling of the orbitals, 6 runs (spin-polarised, light settings): from 29 s (12 atoms, 12 k-points) to 4.2 min (24 atoms, 9 k-points) on 4 vCPUs (Intel Xeon), summing to 11 min.", "r²SCAN single point, with its SCF unconverged (24 atoms, 32 k-points, spin-polarised, light settings): 12 min on 4 vCPUs (Intel Xeon).", "r²SCAN single point with band energies, 3 runs (12 atoms, 192 k-points, spin-polarised): from 4.6 min (bands at 17 k-points) to 6.9 min (bands at 76 k-points) on 4 vCPUs (Intel Xeon), summing to 17 min.", "Together these used 29 vCPU-hours."]}}